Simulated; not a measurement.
{"formula": "Bi4Nb2O11", "space_group": "P-1", "property": "Seebeck coefficient against doping and temperature", "of": {"carriers": "holes"}, "method": {"name": "Boltzmann equation at a constant relaxation time, on r²SCAN's bands with spin–orbit coupling", "program": "The DFT code and BoltzTraP2 26.3.1", "known_error": "In our only tests with gaps over 1 eV in r²SCAN, on three oxides and TiCoSb, whose gaps reach 2.2 eV, it fell short of all 14 measured coefficients, typically by a third. Our checks add no k-points between the lines that a note describes, so a value can occasionally be off by several times what they show, above all where many bands cross near an edge, as in a supercell."}, "notes": ["Each mass is that of one parabolic band with as many holes and the same conductivity or Seebeck coefficient.", "The values without an axis are for grains of all orientations side by side. In so low a symmetry the axes are the conductivity's principal ones, which are found anew at each doping and temperature.", "While one sign of carrier conducts, the coefficient depends on how the relaxation time changes with energy, and not on its length. The second set of values has scattering in proportion to the density of states, which in doped crystals missed measurements by more, nearly always falling short, and sometimes had the wrong sign.", "The highest power factor is sought among the dopings of 10¹⁷ to 10²¹ per cm³ that give the coefficient the carriers' own sign, and leave the Fermi level within 0.5 eV of the gap.", "Doping only moves the Fermi level in the static crystal's bands, which is crude at 10²¹ per cm³. Phonon drag and polarons are left out, and whether the crystal can be so doped or so heated isn't calculated."], "caution": "Some of these results are doubtful; see the notes after them.", "structure": {"cell": {"a": 6.627, "b": 7.693, "c": 9.901, "alpha": 79.13, "beta": 89.81, "gamma": 89.76}, "sites": [["Bi", "2i", 0.075, 0.0537, 0.3165], ["Bi", "2i", 0.1247, 0.551, 0.3332], ["Bi", "2i", 0.2495, 0.8715, 0.0228], ["Bi", "2i", 0.2659, 0.3763, 0.0211], ["Nb", "2i", 0.4021, 0.1932, 0.6919], ["Nb", "2i", 0.41, 0.6935, 0.6834], ["O", "2i", 0.0415, 0.0907, 0.1041], ["O", "2i", 0.1027, 0.6125, 0.1187], ["O", "2i", 0.1314, 0.6517, 0.6703], ["O", "2i", 0.1333, 0.2612, 0.6492], ["O", "2i", 0.2819, 0.8523, 0.264], ["O", "2i", 0.2804, 0.2736, 0.2618], ["O", "2i", 0.3431, 0.945, 0.7128], ["O", "2i", 0.3902, 0.1754, 0.8935], ["O", "2i", 0.4128, 0.6353, 0.9024], ["O", "2i", 0.4876, 0.4525, 0.6854], ["O", "2i", 0.4923, 0.7819, 0.5001]], "relaxed_in": "r²SCAN", "starting_structure": "a guess, made by putting other elements into another crystal's structure, and relaxing or resizing it with learned potentials"}, "values": {"net_doping_per_cm3": [1e+18, 1e+19, 1e+20, 1e+21], "seebeck_coefficient_microvolt_per_K": {"300 K": [714, 515, 317, 119], "600 K": [761, 563, 364, 164], "900 K": [786, 588, 389, 189]}, "seebeck_coefficient_with_scattering_by_density_of_states_microvolt_per_K": {"300 K": [712, 513, 315, 119], "600 K": [758, 560, 361, 160], "900 K": [784, 585, 387, 186]}, "seebeck_coefficient_by_axis_microvolt_per_K": {"best conducting": {"300 K": [719, 521, 322, 127], "600 K": [765, 567, 368, 167], "900 K": [784, 586, 387, 184]}, "second": {"300 K": [695, 496, 299, 106], "600 K": [752, 553, 355, 156], "900 K": [790, 592, 394, 198]}, "third": {"300 K": [707, 508, 307, 87], "600 K": [746, 547, 349, 152], "900 K": [797, 599, 401, 211]}}, "conductivity_over_relaxation_time_1e18_per_ohm_m_s": {"300 K": [0.0053, 0.053, 0.53, 4.7], "600 K": [0.0042, 0.042, 0.41, 3.8], "900 K": [0.0034, 0.034, 0.33, 3.1]}, "conductivity_over_relaxation_time_by_axis_1e18_per_ohm_m_s": {"best conducting": {"300 K": [0.012, 0.12, 1.1, 10], "600 K": [0.0094, 0.094, 0.93, 8.7], "900 K": [0.0076, 0.076, 0.76, 7.0]}, "second": {"300 K": [0.0026, 0.026, 0.26, 2.1], "600 K": [0.0018, 0.018, 0.18, 1.6], "900 K": [0.0014, 0.014, 0.14, 1.3]}, "third": {"300 K": [0.0019, 0.019, 0.19, 1.5], "600 K": [0.0013, 0.013, 0.13, 1.0], "900 K": [0.001, 0.01, 0.1, 0.91]}}, "fermi_level_below_the_valence_band_top_eV": {"300 K": [-0.17, -0.11, -0.04, 0.03], "600 K": [-0.37, -0.25, -0.13, 0.0], "900 K": [-0.59, -0.41, -0.23, -0.04]}, "conductivity_mass_in_electron_masses": {"300 K": [5.3, 5.3, 5.3, 6.0], "600 K": [6.8, 6.8, 6.8, 7.5], "900 K": [8.4, 8.4, 8.4, 9.2]}, "seebeck_mass_in_electron_masses": {"300 K": [5.5, 5.5, 5.4, 4.5], "600 K": [4.0, 4.0, 3.9, 3.5], "900 K": [3.2, 3.2, 3.2, 2.9]}, "highest_power_factor_over_relaxation_time_1e10_W_per_m_K2_s": {"300 K": 7.9, "600 K": 10, "900 K": 11}, "doping_at_that_power_factor_per_cm3": {"300 K": 5e+20, "600 K": 7e+20, "900 K": 9e+20}, "seebeck_coefficient_at_that_power_factor_microvolt_per_K": {"300 K": 184, "600 K": 191, "900 K": 195}, "gap_of_these_bands_eV": 2.64}, "ground_state": {"method": "r²SCAN", "program": "dft", "energy_above_hull_meV_per_atom": 0, "magnetic_order": "none"}, "notes_on_the_results": {"notes": ["The holes are so heavy that they may hop rather than move in bands, which the calculation assumes.", "The bands have a gap of 2.64 eV, against a gap of 2.68 eV without spin–orbit coupling.", "Within 0.3 eV of their top, the valence bands have maxima at Γ (one valley), at the zone-boundary point k = (0, 0, 0.5) (one valley, 0.25 eV lower) and at Γ (one valley, 0.26 eV lower). Here k is in the reciprocal axes of the conventional cell. Valleys with a barrier of under 15 meV between them count as one. Where two bands cross, the interpolation can make the crossing look like a valley.", "The sums count the calculated bands' states within 1.2 eV of the band edges, with BoltzTraP2's limit on the Fermi function's argument (fd._FD_XMAX) set to 60. For the second set, our script finds the mean squared velocity at each energy in bins of 0.005 meV, on up to eight randomly shifted k-meshes.", "BoltzTraP2 interpolated the bands from 554 k-points that symmetry leaves distinct, and misses further points near the edges by about 1 meV. The crystal's lattice planes lie up to 9.7 Å apart, so each k-point near a band edge was put on a line of 12 across the zone, at right angles to those planes. As a check, the sums were repeated with lines of half as many, and with a Fourier series that is smoother from one line to the next, each time with other random shifts. That changes the given tables of Seebeck coefficients and conductivities by 1% or less, with a coefficient's size taken as at least 86 μV/K and at most 500.", "The remaining notes are on the crystal's structure and ground state.", "Without spin–orbit coupling, a wide gap in r²SCAN of an oxide of Bi is typically within about 10% of the measured edge of absorption."]}, "run_times": {"this_property": ["r²SCAN+SOC single point with band energies, 3 runs (34 atoms, 18 k-points): from 63 s (bands at 46 k-points) to 2.0 min (bands at 93 k-points) on 16 vCPUs (AMD EPYC), summing to 5.0 min.", "r²SCAN+SOC single point with band energies, 3 runs (34 atoms, 18 k-points): from 3.5 min (bands at 121 k-points) to 4.8 min (bands at 120 k-points) on 16 vCPUs (Intel Xeon), summing to 13 min.", "BoltzTraP2, band interpolation and Boltzmann transport, 3 runs (34 atoms, 22 bands): from 16 s (278 irreducible k-points) to 22 s (554 irreducible k-points) on 4 vCPUs (AMD EPYC), summing to 54 s.", "BoltzTraP2, band interpolation and search for valleys (34 atoms, 22 bands, 199 irreducible k-points): 3 s on 4 vCPUs (AMD EPYC).", "Together these used 4.8 vCPU-hours."]}}